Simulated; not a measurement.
{"formula": "NiVTe4", "space_group": "C2/m", "property": "Bader charges", "method": {"name": "r²SCAN+rVV10, with Bader's analysis of the density", "program": "our DFT code", "known_error": "In our tests on over 100 crystals, our DFT code's and VASP's mean charges of an element differed by 0.01 e in the median, and by about 0.3 e at most, in perchlorates, where our DFT code's match a calculation with all the electrons."}, "notes": ["Sites are numbered by element in the order of the structure's list, and are given only where an element's atoms differ by 0.05 e or more.", "A Bader charge is not an oxidation state: in a salt it's usually smaller, and in an alloy it also counts how the atoms share the space.", "Our own script averages the atoms' charges, and gives any maximum of the density on a bond between two like atoms of a non-metal or metalloid to those atoms.", "Electrons between the atoms, as in an electride, count as an atom's unless the density has a maximum there.", "The values leave out spin–orbit coupling.", "The remaining notes are on the crystal's structure and ground state.", "r²SCAN+rVV10 can give a metal moments that are too large, or that the real one lacks, and can choose the wrong order."], "values": {"mean_charges_e": {"Ni": 0.11, "V": 1.1, "Te": -0.3}, "charges_of_unlike_sites_e": {"Te1": -0.38, "Te2": -0.23}, "mean_basin_volumes_Å3": {"Ni": 12.4, "V": 11.6, "Te": 31.5}}, "structure": {"cell": {"a": 13.456, "b": 3.717, "c": 6.79, "beta": 117.93}, "sites": [["Ni", "2a", 0, 0, 0], ["V", "2d", 0, 0.5, 0.5], ["Te", "4i", 0.1263, 0, 0.8005], ["Te", "4i", 0.3815, 0, 0.7316]], "relaxed_in": "r²SCAN+rVV10", "starting_structure": "a calculated one from the Alexandria database"}, "ground_state": {"method": "r²SCAN+rVV10", "program": "our DFT code", "energy_above_hull_meV_per_atom": 96, "magnetic_order": "antiferromagnetic"}, "run_times": {"this_property": ["Our DFT code, r²SCAN+rVV10 single point with Bader charges (12 atoms, 384 k-points, spin-polarised): 50 s on 16 vCPUs (AMD EPYC)."]}}